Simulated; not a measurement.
{"formula": "NbPdPt2", "space_group": "Pmmn", "property": "relaxed structure and formation energy", "method": {"name": "r²SCAN", "program": "our DFT code", "known_error": "On alloys and other crystals with few anions or none in our tests, it missed measured formation enthalpies by 0.05 eV per atom and volumes by 1.5% on average. Its competing phases and elements may have used one too. Put on one zero, their energies agreed within 0.13 meV per atom in nine of ten, but about one magnetic run in fifty ended in another state."}, "notes": ["A learned potential took the relaxation's first steps, and DFT finished it. No distortion of lower symmetry was looked for, except any that an order of spins or orbitals brings, so the crystal may be unstable against one.", "The values with spin–orbit coupling rest on a further run, with no atom moved. All the others leave it out. In our tests on six compounds, our DFT code and VASP differed by 0.01 eV per atom on average in the coupling's effect on the formation energy.", "The hull is built from a list of measured and predicted phases of these elements, in the same method. Most of those were relaxed by a learned potential and then loosely by DFT, which in a few left the potential's cell as it was.", "In our tests the cohesive energies of 22 transition metals missed by 0.4 eV per atom on average, and a compound carries its elements' errors in proportion.", "The states at the Fermi level are averaged over about 0.1 eV.", "The formation energy is relative to bcc Nb, fcc Pd (ferromagnetic in r²SCAN, unlike the real metal; the moments lower that metal by about 10 meV per Pd atom) and fcc Pt.", "Our list of phases has no other structure of this formula, so none was compared."], "values": {"formation_energy_eV_per_atom": -0.683, "energy_above_hull_meV_per_atom": 0, "cohesive_energy_eV_per_atom": 6.16, "band_gap_eV": 0.0, "states_at_fermi_level_per_eV_per_atom": 0.45, "unenhanced_sommerfeld_coefficient_mJ_per_K2_per_mol_of_atoms": 1.06, "density_g_per_cm3": 15.79, "volume_Å3_per_atom": 15.49, "magnetic_order": "none", "formation_energy_with_spin_orbit_eV_per_atom": -0.668, "band_gap_with_spin_orbit_eV": 0.0, "states_at_fermi_level_with_spin_orbit_per_eV_per_atom": 0.46, "dimensions_of_bonding": 3, "is_polar": false, "nearest_neighbours_Å": {"Nb–Pt": 2.76, "Nb–Pd": 2.78}, "neighbours": {"Nb": "8 Pt (2 at 2.76, 4 at 2.80 and 2 at 2.85 Å) and 4 Pd (2 at 2.78 and 2 at 2.80 Å) [anticuboctahedron]", "Pd": "4 Nb (2 at 2.78 and 2 at 2.80 Å) and 8 Pt (6 at 2.79 and 2 at 2.83 Å) [anticuboctahedron]", "Pt": "4 Nb (1 at 2.76, 2 at 2.80 and 1 at 2.85 Å), 4 Pt (1 at 2.77, 1 at 2.78 and 2 at 2.84 Å) and 4 Pd (3 at 2.79 and 1 at 2.83 Å) [anticuboctahedron]"}, "shortest_distances_of_other_pairs_Å": {"Nb–Nb": 3.93, "Pd–Pd": 3.95}, "lowest_mixture_of_other_formulas": [{"formula": "NbPt3", "space_group": "Pmmn", "share_of_atoms": 0.5, "formation_energy_eV_per_atom": -0.724, "structure_is_from": "the Materials Project"}, {"formula": "NbPd2Pt", "space_group": "Pmmn", "share_of_atoms": 0.5, "formation_energy_eV_per_atom": -0.556, "structure_is_from": "OQMD"}], "energy_above_that_mixture_meV_per_atom": -43}, "structure": {"origin_choice": 2, "cell": {"a": 4.575, "b": 5.555, "c": 4.877}, "sites": [["Nb", "2a", 0.25, 0.25, 0.1623], ["Pd", "2b", 0.25, 0.75, 0.167], ["Pt", "4e", 0.25, 0.0005, 0.6719]], "relaxed_in": "r²SCAN", "before_relaxation": {"source": "a guess, made by putting other elements into another crystal's structure, and relaxing or resizing it with learned potentials", "space_group": "Pmmn", "origin_choice": 2, "cell": {"a": 4.575, "b": 5.557, "c": 4.878}, "sites": [["Nb", "2a", 0.25, 0.25, 0.1661], ["Pd", "2b", 0.25, 0.75, 0.1627], ["Pt", "4e", 0.25, 0.0008, 0.6705]]}}, "notes_on_the_results": {"notes": ["The relaxed crystal is itself among the listed phases, one built by analogy with a form of TaPdPt₂.", "No lower state came from starting with parallel or opposed spins."]}, "run_times": {"relaxation_and_ground_state": ["The learned potential PET-MAD, first guess at the structure, which DFT may not use (8 atoms): 15 s on 4 vCPUs (AMD EPYC).", "Our DFT code, r²SCAN single point, 7 runs (8 atoms): from 11 s (72 k-points, spin-polarised) to 28 s (256 k-points, spin-polarised, light settings) on 4 vCPUs (AMD EPYC), summing to 2.3 min.", "Our DFT code, r²SCAN single point, 4 runs (16 atoms, 128 k-points, spin-polarised, light settings): 15 to 21 s each on 16 vCPUs (AMD EPYC), summing to 73 s.", "Our DFT code, r²SCAN relaxation (8 atoms, 300 k-points, 5 steps): 12 s on 16 vCPUs (AMD EPYC).", "Our DFT code, r²SCAN single point with band energies (8 atoms, 360 k-points, bands at 308 k-points): 11 s on 16 vCPUs (AMD EPYC).", "Our DFT code, r²SCAN single point with density of states (8 atoms, 192 k-points, 1,536-point k-mesh for the density of states): 11 s on 16 vCPUs (AMD EPYC).", "Our DFT code, r²SCAN+SOC single point with density of states (8 atoms, 192 k-points, 1,536-point k-mesh for the density of states): 35 s on 16 vCPUs (AMD EPYC).", "Together these used 48 vCPU-minutes."]}}